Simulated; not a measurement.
{"defect": "interstitial N", "place": "0.9 Å from the electrode's outer plane at interface 1", "stack": "amorphous HfO₂ between Pt(111) electrodes", "series": ["Interstitial N, in a stack of amorphous HfO₂ between Pt(111) electrodes, by its depth", "Interstitials at interface 1, in a stack of amorphous HfO₂ between Pt(111) electrodes, by the element", "Interstitial N at the interface, for amorphous HfO₂ between electrodes, by the electrode"], "model": "The clean cell has 213 atoms and an area of 101 Å², with sides of 10.0 and 10.0 Å. It repeats the electrode and the oxide with no vacuum, so it's a shorted capacitor with two interfaces, whose outer planes of metal are 19.1 Å apart. The electrode is 5 atomic planes of fcc Pt(111). It has r²SCAN's lattice. The oxide has its exact formula, with no further oxygen for the electrode. So thin a glass lies partly in layers along the electrodes. The learned potential PET-MAD melted the oxide and cooled it over 19 ps to its bulk's density, with springs that kept the electrode whole and the layers from mixing. r²SCAN took the lowest of 3 such stacks, tried 28 local disturbances on it (none of the last round lowered it by over 0.06 eV), and relaxed its atoms and period. It is one model, and a real interface has many structures. A barrier comes from a straight line through the oxide's inner potentials, extended towards the metal, though in a glass they can bend. ", "method": "Plane-wave PAW DFT, with waves that fade out about a cutoff of 510 eV and end at 561, a shifted 2×2×1 k-mesh and 0.2 eV of Gaussian smearing, extrapolated to none. The meta-GGA r²SCAN relaxed all the atoms. The screened hybrid HSE06, the meta-GGA LAK and the GGA PBEsol are single points on its structures. Each functional's last run had a search for lower electronic states, and a free spin unless a note says otherwise. A hybrid gives the oxide the widest gap of these, and is the least suited to the metal. The learned potential PET-MAD tried it in 14 voids of this region, and relaxed 30 more starts around the best. r²SCAN relaxed 5 of the resulting forms. Before r²SCAN's lowest form was chosen, another learned potential relaxed 64 distortions of the best so far, and r²SCAN relaxed 3 of the new forms that it gave. The lattice is the clean stack's. Every formation energy includes r²SCAN's step to a 4×4×1 mesh, which is +0.08 eV. The oxide's band edges are its bulk's in the same functional, lined up by the potential at its inner atoms. A glass's lie in the tails of its bands. The cell is neutral, so any charge on the defect comes from the electrodes, whose Fermi level sets it. Every value is for this cell's 9.9 × 10¹³ defects per cm², with no correction to a lone defect. Inside the oxide that density favours smaller charges, lowers a positive defect's levels and raises a negative one's. No value has vibrations or temperature.", "known_errors": "Against 10 measured barriers for electrons, in stacks with stoichiometric interfaces, HSE06 was 1.34 eV off on average (42% of their size), mostly too low. That failed our check, as it did no better between like cases than predicting no change. Against 8 measured barriers for electrons, in stacks with oxidised interfaces, HSE06 was 0.80 eV off on average (25% of their size), mostly too low. That failed our check, as it did no better between like cases than predicting no change. A defect's shift of the barrier had the measured sign in 9 of 9 cases in HSE06, as a median over sites, though 7 of those medians were under 0.1 eV. No formation energy or size of a shift was checked. Where this model's barriers differ from a real gate's, a defect inside the oxide can take another charge there, and its energy differs by about its charge times that. In r²SCAN, doubling the cell's area (at one k-point) lowered the formation energies of charged defects inside the oxide by 0.07 to 0.21 eV in HfO₂ (four cases, averaging 3.5% of their mean size) and by 0.4 to 0.5 eV in SiO₂ (three, 23%). It moved two in amorphous Al₂O₃ by −0.1 and +0.7 eV, the second of which had rebuilt the small cell's glass, and two at an interface by up to 0.06 eV. A harder search, from other random starts, agreed within 0.02 eV in 22 of 23 sampled cases, and lowered one O vacancy in a glass by 1.4 eV (23%). Both used only PET-MAD. Further starts from another learned potential lowered 5 of 50 cases by over 0.1 eV, by a median of 0.4 eV (19%) and up to 4.8, and the method says whether this case had those. No search annealed, so a lower form can still be missed, above all in a glass.", "notes": ["With a free spin HSE06 makes a false magnet of this electrode (0.46 μB on its average atom), so its values here have no spin.", "With a free spin LAK makes a false magnet of this electrode (0.43 μB on its average atom), so its values here have no spin."], "conventions": "A formation energy exchanges atoms with N₂ molecules. Edges and peaks count from the Fermi level, and the near atoms' places from the defect, with z rising through the oxide from interface 1 to 2. The barrier runs from the Fermi level to the oxide's conduction edge. The bands' shift fades towards a far electrode because the two are shorted. The barrier's shift follows that of the bands back to the nearer interface, and a positive one raises the electrode's effective work function.", "formation_energy_eV": {"HSE06": 0.54, "LAK": 0.84, "r²SCAN": 0.42, "PBEsol": 0.14}, "electron_barrier_of_the_clean_interface_eV": {"HSE06": 3.23, "LAK": 2.77, "r²SCAN": 2.7, "PBEsol": 2.36}, "shift_of_that_barrier_eV": {"HSE06": 0.0, "LAK": -0.01, "r²SCAN": 0.0, "PBEsol": 0.0}, "agreement_of_the_functionals": {"formation_energy": "the same sign in all, with a spread of 0.70 eV, or 144% of its mean size", "shift_of_the_barrier": "within 0.02 eV of zero in all, with a spread of 0.01 eV"}, "relaxed_structure": {"r²SCAN": {"bonds_angstrom": {"N214": {"Pt69": 1.96, "Pt66": 1.97, "Pt70": 1.98, "Hf79": 2.22}}, "largest_move_of_a_host_atom_angstrom": {"within 5 Å": 0.24, "beyond": 0.07}, "near_atoms_angstrom": {"N214": [0.0, 0.0, 0.0], "Pt69": [0.37, -1.64, -1.01], "Pt66": [-1.63, 0.5, -0.98], "Pt70": [1.25, 1.3, -0.83], "Hf79": [0.45, 0.26, 2.16], "O127": [-1.67, 0.66, 2.17], "O213": [-0.49, -1.62, 2.34], "O86": [2.53, -0.89, 1.41], "O161": [0.06, 2.31, 2.09], "Pt73": [3.0, -0.79, -0.75], "Hf168": [-2.62, -1.01, 1.62], "Pt67": [-0.78, 3.15, -1.05], "Pt65": [-2.31, -2.31, -1.02], "Pt56": [1.5, -0.41, -3.24], "Pt52": [-1.22, -1.13, -3.3], "Pt53": [-0.41, 1.56, -3.32], "O159": [-2.17, -2.97, 1.01]}}}, "other_minima_without_the_electronic_search": {"r²SCAN": [{"eV_higher": 0.31, "bonded_to": "three Pt and two Hf"}, {"eV_higher": 0.37, "bonded_to": "three Pt and one Hf"}, {"eV_higher": 0.96, "bonded_to": "three Pt and one Hf"}, {"eV_higher": 1.04, "bonded_to": "three Pt and one Hf"}, {"eV_higher": 1.13, "bonded_to": "three Pt and one Hf"}]}, "electrons": {"HSE06": {"oxide_edges_nearest_the_defect_in_the_clean_stack_eV": {"valence": -2.33, "conduction": 3.23}, "bader_electrons_gained_by_the_electrode": -0.9, "bader_charges": {"N214": -0.92, "Pt69": 0.19, "Pt66": 0.14, "Pt70": 0.05, "Hf79": 2.7}, "their_changes_from_the_clean_stack": {"Pt69": 0.33, "Pt66": 0.29, "Pt70": 0.38, "Hf79": 0.03}, "shift_of_the_oxide's_bands_eV_by_distance_from_that_interface": {"4 Å": 0.0, "7 Å": 0.0, "10 Å": 0.0, "12 Å": 0.0, "15 Å": 0.0}}, "LAK": {"oxide_edges_nearest_the_defect_in_the_clean_stack_eV": {"valence": -1.82, "conduction": 2.77}, "bader_electrons_gained_by_the_electrode": -0.96, "bader_charges": {"N214": -0.98, "Pt69": 0.2, "Pt66": 0.15, "Pt70": 0.06, "Hf79": 2.71}, "their_changes_from_the_clean_stack": {"Pt69": 0.34, "Pt66": 0.29, "Pt70": 0.39, "Hf79": 0.04}, "shift_of_the_oxide's_bands_eV_by_distance_from_that_interface": {"4 Å": -0.01, "7 Å": -0.01, "10 Å": 0.0, "12 Å": 0.0, "15 Å": 0.0}}, "r²SCAN": {"oxide_edges_nearest_the_defect_in_the_clean_stack_eV": {"valence": -1.75, "conduction": 2.7}, "bader_electrons_gained_by_the_electrode": -0.92, "bader_charges": {"N214": -0.94, "Pt69": 0.18, "Pt66": 0.13, "Pt70": 0.04, "Hf79": 2.65}, "their_changes_from_the_clean_stack": {"Pt69": 0.32, "Pt66": 0.28, "Pt70": 0.38, "Hf79": 0.03}, "spin_on_the_near_atoms_muB": 0.0, "shift_of_the_oxide's_bands_eV_by_distance_from_that_interface": {"4 Å": 0.0, "7 Å": 0.0, "10 Å": 0.0, "12 Å": 0.0, "15 Å": 0.0}}, "PBEsol": {"oxide_edges_nearest_the_defect_in_the_clean_stack_eV": {"valence": -1.53, "conduction": 2.36}, "bader_electrons_gained_by_the_electrode": -0.85, "bader_charges": {"N214": -0.88, "Pt69": 0.16, "Pt66": 0.11, "Pt70": 0.04, "Hf79": 2.54}, "their_changes_from_the_clean_stack": {"Pt69": 0.3, "Pt66": 0.26, "Pt70": 0.35, "Hf79": 0.04}, "spin_on_the_near_atoms_muB": 0.0, "shift_of_the_oxide's_bands_eV_by_distance_from_that_interface": {"4 Å": 0.0, "7 Å": 0.0, "10 Å": 0.01, "12 Å": 0.0, "15 Å": 0.0}}}, "run_times": ["survey of an interstitial's places with the learned potential PET-MAD (214 atoms): 110 s on 16 vCPUs (AMD EPYC).", "search of the defect's forms with the learned potential PET-MAD (214 atoms): 335 s on 16 vCPUs (AMD EPYC).", "relaxation with r²SCAN, 9 runs (213 to 214 atoms): 173 to 1,125 s each on 16 vCPUs (AMD EPYC, AMD EPYC 9755, AMD EPYC 9R45, Intel Xeon, Intel Xeon Platinum 8488C).", "single point with r²SCAN, 4 runs (213 to 214 atoms): 204 to 2,208 s each on 32 vCPUs (AMD EPYC, AMD EPYC 9755).", "relaxations with a learned potential, and not DFT (214 atoms): 10 s on one shared H100.", "single point with HSE06, 2 runs (213 atoms): 77 to 437 s each on one H200.", "single point with HSE06 (214 atoms): 75 s on one H100.", "single point with LAK (213 atoms): 2,250 s on 32 vCPUs (AMD EPYC).", "single point with LAK, 2 runs (213 to 214 atoms): 518 to 726 s each on 16 vCPUs (AMD EPYC, Intel Xeon 6975P-C).", "single point with PBEsol, 2 runs (213 to 214 atoms): 351 to 1,059 s each on 32 vCPUs (AMD EPYC, AMD EPYC 9755)."]}